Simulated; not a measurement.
{"formula": "(H3O)2HfF6", "space_group": "C2/c", "property": "band gap", "method": {"name": "HSE06, without phonons or spin–orbit coupling, but for the values that name the coupling", "program": "dft"}, "notes": ["The change that spin–orbit coupling makes to the gap is from HSE06 made self-consistent with it.", "Coordinates of k are in the reciprocal axes of the conventional cell."], "structure": {"cell": {"a": 6.882, "b": 12.464, "c": 6.616, "beta": 109.41}, "sites": [["Hf", "4e", 0, 0.0497, 0.25], ["O", "8f", 0.0689, 0.323, 0.0014], ["H", "8f", 0.0847, 0.3194, 0.5726], ["H", "8f", 0.1159, 0.2692, 0.121], ["H", "8f", 0.116, 0.3983, 0.0559], ["F", "8f", 0.0072, 0.091, 0.5563], ["F", "8f", 0.1873, 0.1895, 0.3047], ["F", "8f", 0.2028, 0.5008, 0.1411]], "relaxed_in": "r²SCAN+rVV10", "starting_structure": "a guess, made by putting other elements into another crystal's structure, and relaxing or resizing it with learned potentials"}, "values": {"band_gap_eV": 9.62, "gap_type": "direct", "valence_top_at": "Γ", "conduction_bottom_at": "Γ", "least_direct_gap_eV": 9.62, "band_gap_with_spin_orbit_eV": 9.62, "least_direct_gap_with_spin_orbit_eV": 9.62}, "ground_state": {"method": "r²SCAN+rVV10", "program": "dft", "energy_above_hull_meV_per_atom": 0, "band_gap_eV": 7.98, "band_gap_with_spin_orbit_eV": 7.96, "magnetic_order": "none"}, "notes_on_the_results": {"notes": ["The conduction bands are as low at the zone-boundary point k = (0, 1, 0), to within 0.01 eV."], "on_the_method": {"known_error": "In our tests on 19 crystals other than halides to which it gave over 6 eV, HSE06 missed the measured gap, mostly an edge of absorption, by 0.65 eV on average, and was usually too narrow."}}, "run_times": {"this_property": ["HSE06 single point with band energies (30 atoms, 3×3×3 k-mesh, bands at 9 k-points): 23 s on 16 vCPUs (Intel Xeon).", "HSE06 single point (30 atoms, 20 k-points): 33 s on 16 vCPUs (Intel Xeon).", "HSE06+SOC single point (30 atoms, 20 k-points): 2.0 min on 16 vCPUs (Intel Xeon).", "Together these used 47 vCPU-minutes."]}}